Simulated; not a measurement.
{"formula": "Cs2OsO4", "space_group": "Cmcm", "property": "refractive index and optical absorption", "method": {"name": "r²SCAN+rVV10 by independent particles, moved to HSE06's gap, without excitons, local fields, phonons or spin–orbit coupling", "program": "dft", "known_error": "We have no test on magnets, and in our tests on 54 other crystals with direct gaps over 1.2 eV, it missed the refractive index measured below the gap by 3% on average."}, "notes": ["In a magnet one shift for all transitions is crude, and those within an ion's own shell, which colour many such crystals, are missing. If p, d or f levels of Os form a band edge, spin–orbit coupling mixes them, which can brighten a weak or forbidden transition, though not one that parity forbids.", "Spin–orbit coupling, which is left out, may change the gap and this spectrum.", "The onsets share the error of HSE06's gap. In our one test on a magnet of a 4d or 5d metal HSE06's gap was about 2 eV wider than the measured one, and in 44 magnetic insulators of 3d metals it missed by 0.7 eV on average.", "Coordinates of k are in the reciprocal axes of the conventional cell.", "The remaining notes are on the crystal's structure and ground state.", "Without a U, the gap in r²SCAN+rVV10 of a compound with moments on an open d shell can be several times too narrow.", "The magnetic orders were compared without spin–orbit coupling, which is strong on Os, and can change which is lowest.", "r²SCAN+rVV10 can choose the wrong magnetic order, or give one to a crystal that really has none."], "values": {"refractive_index_at_long_wavelengths": 1.8, "electronic_permittivity": 3.22, "refractive_index_at_589_nm": 1.86, "refractive_index_at_589_nm_by_polarisation": {"along a": 1.84, "along b": 1.88, "along c": 1.86}, "birefringence_at_long_wavelengths": 0.035, "birefringence_at_589_nm": 0.039, "abbe_number": null, "onset_of_direct_absorption_at_1_per_μm_eV": 2.66, "onset_above_band_gap_eV": 0.12, "onset_of_direct_absorption_at_10_per_μm_eV": 2.72, "direct_absorption_at_589_nm_per_μm": 0, "efficiency_of_an_ideal_solar_cell_0.5_μm_thick_by_direct_absorption_percent": 5.1}, "structure": {"cell": {"a": 6.704, "b": 11.252, "c": 8.872}, "sites": [["Cs", "4a", 0, 0, 0], ["Cs", "4c", 0, 0.3093, 0.25], ["Os", "4c", 0, 0.6495, 0.25], ["O", "8f", 0, 0.2589, 0.586], ["O", "8g", 0.2119, 0.5507, 0.25]], "relaxed_in": "r²SCAN+rVV10", "starting_structure": "a calculated one, made by putting other elements into a structure from the Materials Project or the Crystallography Open Database and relaxing it with the learned potential PET-OMat"}, "ground_state": {"method": "r²SCAN+rVV10", "program": "dft", "energy_above_hull_meV_per_atom": 58, "magnetic_order": "antiferromagnetic"}, "notes_on_the_results": {"notes": ["Every transition is moved up by 1.19 eV, which makes the least direct gap 2.64 eV, as in HSE06. The band gap in HSE06 is 2.54 eV, and without phonons nothing is absorbed between the two.", "The transition across r²SCAN+rVV10's least direct gap, at the zone-boundary point k = (0.5, 0.5, 0.5), is forbidden or nearly so: its Kane energy 2|p|²/m is under 0.01 eV. No transition at that point up to 3.0 eV higher has a mean Kane energy of 1 eV. But absorption is strong just above that gap, so the transition across the least direct gap doesn't describe the edge.", "The polarisations' onsets lie close together: their spread, from where one reaches 1 per μm to where all do, is 0.02 eV.", "Up to 10 eV, the mean ε₂, smoothed by 0.1 eV, has 7 peaks, of which the lowest in energy and the most prominent are 0.57 at 2.7 eV, 5.5 at 5.7 eV, 3.6 at 7.0 eV and 5.6 at 9.2 eV.", "The mean index rises by 0.1003 from 656 to 486 nm, for an Abbe number of 8.6, which doesn't count, since the crystal absorbs at or near those wavelengths.", "Sunlight (AM1.5G) offers 5.7 mA/cm² above the band gap of 2.54 eV, of which a film 500 nm thick on a mirror, with no reflection at its front, absorbs 2.5 by direct transitions. With only the radiative loss of a perfect absorber with that gap, a film's efficiency would be 5.1%.", "The remaining notes are on the crystal's structure and ground state.", "Another structure of this formula, one from our own calculations in space group Pnma, lies 55 meV per atom below the crystal."]}, "run_times": {"this_property": ["HSE06 single point with band energies (14 atoms, 24 k-points, bands at 5 k-points, spin-polarised): 66 s on 16 vCPUs (Intel Xeon).", "r²SCAN+rVV10 single point with independent-particle optics (14 atoms, 144 k-points, 72-point k-mesh for the optics, 130 bands, k·p interpolation between the k-points, spin-polarised): 46 s on 16 vCPUs (Intel Xeon).", "r²SCAN+rVV10 single point with independent-particle optics (14 atoms, 144 k-points, 1 k-point for the optics, 31 empty bands, spin-polarised): 1.9 min on 16 vCPUs (Intel Xeon).", "Together these used 60 vCPU-minutes."]}}